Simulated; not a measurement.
{"formula": "Zr4CSb2As", "space_group": "P-3m1", "property": "plasma frequency and Fermi velocity", "method": {"name": "r²SCAN", "program": "The DFT code and BoltzTraP2 26.3.1", "known_error": "In our tests on 28 metals, its plasma frequencies missed the measured ones by 13% in the median and were mostly too high, most of all in the magnets Fe and FeSn, at 1.7 and 2.6 times the measured."}, "notes": ["BoltzTraP2 interpolated the bands from 416 irreducible k-points. The sums over the Fermi surface are at 300 K, without spin–orbit coupling. The plasma frequency is Drude's, unscreened. All electrons are taken to have one mean free path λ, which isn't calculated. Correlations that make electrons heavier are left out."], "values": {"plasma_frequency_eV": 3.16, "rms_fermi_velocity_1e5_m_per_s": 4.0, "resistivity_times_mean_free_path_1e-16_ohm_m2": 20.5, "lowest_plasma_frequency_eV": 2.79, "highest_plasma_frequency_eV": 3.33, "resistivity_times_mean_free_path_along_best_axis_1e-16_ohm_m2": 18.5, "resistivity_times_mean_free_path_along_worst_axis_1e-16_ohm_m2": 26.5}, "structure": {"cell": {"a": 3.695, "c": 13.662}, "sites": [["Zr", "2d", "1/3", "2/3", 0.0861], ["Zr", "2d", "1/3", "2/3", 0.3851], ["C", "1a", 0, 0, 0], ["Sb", "2d", "1/3", "2/3", 0.761], ["As", "1b", 0, 0, 0.5]], "relaxed_in": "r²SCAN", "starting_structure": "a calculated one from the Open Quantum Materials Database"}, "ground_state": {"method": "r²SCAN", "program": "dft", "energy_above_hull_meV_per_atom": 96, "magnetic_order": "none"}, "notes_on_the_results": {"notes": ["The plasma frequency is 3.33 eV in the ab plane and 2.79 along c, with a root mean square of 3.16. On their own k-mesh, these sums have 0.48 states per eV and atom at the Fermi level.", "The resistivity times λ is 18.5 × 10⁻¹⁶ Ω m² in the ab plane and 26.5 along c, with a harmonic mean of 20.5."]}, "run_times": {"this_property": ["r²SCAN single point with band energies (8 atoms, 324 k-points, bands at 77 k-points): 20 s on 4 vCPUs (Intel Xeon).", "r²SCAN single point with band energies, 4 runs (8 atoms, 324 k-points): from 6 s (bands at 165 k-points) to 23 s (bands at 320 k-points) on 16 vCPUs, summing to 56 s.", "BoltzTraP2, band interpolation and Boltzmann transport, 3 runs (8 atoms, 7 bands): from 3 s (77 irreducible k-points) to 5 s (416 irreducible k-points) on 4 vCPUs (AMD EPYC), summing to 12 s.", "Together these used 17 vCPU-minutes."]}}